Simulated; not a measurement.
{"material": "amorphous SiO₂/largely crystalline HfO₂ with an oxide layer of 75% Be and 25% Y", "family": "dipole layers between amorphous silica and largely crystalline hafnia", "design": {"dopant": "Be", "codopant": "Y", "share": 25}, "added_cations_1e14_per_cm2": {"Be": 5.44, "Y": 1.81}, "method": "Learned potentials made this structure. NEP89 quenched the two films, and PET-MAD relaxed them, and then, with every mass set to 25 u, melted the middle of the stack at 5000 K, held it at 3200 K for 4.5 ps, cooled it to 1400 K in 9 ps and then to 100 K, and relaxed it. r²SCAN at 500 eV (PAW, Γ point, dipole correction) then relaxed it for up to 12 steps, towards 0.12 eV/Å. Atoms tagged 0 stayed where the potentials put them, and those tagged 2 moved as one body. The undoped stacks' and crystalline oxides' values were calculated beforehand in the DFT code, with the same PAW files. A threshold shift is the vacuum step of a blank, which is the same stack with a layer of HfO₂, less this stack's.", "check_against_measurements": "This method missed its check: for six elements, differences between mean shifts were 0.32 V off, where 0.25 was allowed and predicting no change gives 0.44. That supports a large change's direction, and not its size. The other quantities are unchecked. No measured shift was compared for Be. Measured with Y alone, in other stacks: −0.14 V for 0.1 nm of its oxide, and −0.22 V for 0.7 nm (Zheng et al., IEEE Transactions on Electron Devices, 2022).", "limits": "There is no silicon channel, gate metal or fixed charge, and the layer was put at the interface by hand. The potentials have no explicit long-range electrostatics. PET-MAD's energies favour large dipoles more than r²SCAN's do, so it probably exaggerates differences between layers. The slab's free faces can set its gap. The melt's height is fixed by an assumed volume for each oxide, which the added thickness mostly repeats.", "note": "This is one small glass. Its step scatters from glass to glass by 0.6 to 1.2 V, depending on the layer, so only the mean of many is a prediction. A state's shares are as the DFT code divides it among the atoms, and another division would give other shares.", "zero_of_the_shifts": "The blank only adds HfO₂ to HfO₂, which should shift nothing, yet its vacuum step lies 0.26 ± 0.05 V from that of the stack with no layer, for an unknown cause. So the zero of these shifts is unsure by about that much, and those from the blank were mostly more negative than the measured ones. This layer's mean shift is negative from the blank and positive from the stack with no layer, so the calculation doesn't show which way it moves a threshold.", "threshold_shift_of_all_cells_V": {"mean": -0.084, "standard_error": 0.073, "cells": 128, "mean_from_the_stack_with_no_layer": 0.18}, "r2SCAN": {"vacuum_step_hafnia_less_silica_eV": -0.562, "slab_gap_eV": 4.058, "highest_filled_state_shares": {"O": 0.95, "Si": 0.0, "Hf": 0.05, "Be": 0.0, "Y": 0.0}, "lowest_empty_state_shares": {"O": 0.53, "Si": 0.05, "Hf": 0.33, "Be": 0.04, "Y": 0.05}, "threshold_shift_V": -0.186, "largest_force_left_eV_per_angstrom": 0.113, "dopants": {"Be": {"effective_coordination_number": 3.11, "oxygen_bond_angstrom": 1.595, "share_of_its_oxygens_on_Si": 0.19, "share_of_its_oxygens_on_Hf": 0.81}, "Y": {"effective_coordination_number": 4.83, "oxygen_bond_angstrom": 2.246, "share_of_its_oxygens_on_Si": 0.3, "share_of_its_oxygens_on_Hf": 0.9}}, "Si_O_Si_bridges": 44, "oxygens_on_one_Si": 8, "O_O_bonds": 0}, "structure_from_the_learned_potentials": {"cell_angstrom": [10.5, 10.5, 28.0], "elements": "O Si Si O Si Si O O O O O O O O Si Si O Si O O Si O Si O O O O O O O O O Si Si Si Si O Si O O O O O O O O O Si Si Si O O Si O Si Si Si O O Si O Si O O O O O O O O Si O O O O Hf O Hf Hf O O Hf O O Hf O O O O O O O O O Hf O O O O Hf Hf O Hf Hf Hf O O Hf O Hf O O Hf Hf Hf O Hf O Hf Hf O Hf O O O O O O O O O O O O Hf O O Hf O O Hf Hf O O O O Be O O Be Be O O Y O Be Be O O Be Y", "tags": "00111101010010011110101010000111100000111001111110000100010111100000100121211221211121122222111212121221122221222221121211111112212111122221121211111111111111111", "positions_angstrom": [[3.792, 8.636, 7.666], [7.759, 6.128, 5.933], [9.719, 1.067, 9.421], [6.376, 8.057, 12.425], [10.455, 8.76, 8.915], [1.554, 10.289, 10.827], [2.529, 9.743, 5.737], [4.258, 4.84, 9.827], [0.84, 8.974, 7.54], [9.683, 7.336, 9.044], [9.82, 1.981, 8.068], [0.315, 0.647, 6.048], [0.948, 8.911, 10.204], [5.934, 2.507, 5.642], [5.158, 8.145, 8.407], [5.476, 1.042, 11.675], [9.287, 0.298, 14.404], [3.141, 1.32, 9.04], [4.077, 5.868, 14.044], [5.305, 6.587, 8.025], [8.123, 2.193, 11.917], [7.894, 6.068, 7.544], [3.11, 6.099, 12.79], [7.062, 10.428, 5.597], [6.483, 3.215, 9.536], [6.581, 5.103, 5.485], [7.075, 1.338, 7.795], [5.059, 8.904, 5.359], [7.426, 7.683, 5.524], [5.171, 8.447, 9.999], [4.665, 10.099, 12.175], [6.094, 0.684, 10.23], [7.3, 4.385, 10.316], [0.003, 4.905, 6.072], [1.467, 10.311, 6.821], [2.9, 5.617, 5.866], [6.392, 8.9, 7.664], [5.436, 4.038, 5.95], [1.586, 6.494, 13.006], [3.785, 7.448, 11.984], [8.621, 1.653, 10.474], [0.161, 3.307, 5.918], [8.515, 2.015, 5.746], [6.687, 5.772, 10.855], [1.801, 10.205, 12.413], [7.649, 3.731, 11.761], [2.796, 2.75, 9.77], [9.258, 1.955, 14.543], [6.084, 1.721, 8.978], [7.073, 1.446, 6.176], [10.377, 5.223, 7.671], [4.625, 1.343, 8.374], [3.629, 8.592, 6.03], [8.717, 4.796, 9.632], [6.535, 8.962, 6.026], [9.963, 1.967, 6.448], [4.356, 5.309, 8.29], [3.079, 4.617, 11.972], [9.2, 5.596, 5.351], [3.671, 3.665, 10.819], [3.007, 0.155, 10.168], [5.022, 8.415, 11.612], [9.403, 10.018, 8.993], [1.372, 5.433, 5.398], [4.016, 4.548, 5.279], [2.956, 5.472, 7.491], [5.168, 4.098, 7.565], [2.117, 0.875, 7.895], [0.254, 6.919, 15.333], [3.246, 7.139, 5.458], [9.157, 5.873, 8.523], [6.859, 1.317, 12.526], [4.301, 7.421, 22.721], [0.913, 6.348, 18.554], [0.804, 10.235, 22.676], [6.178, 10.16, 18.565], [4.995, 1.23, 17.733], [0.803, 3.615, 21.186], [4.304, 8.867, 21.199], [7.592, 1.239, 18.939], [6.055, 5.03, 20.705], [2.614, 5.182, 18.598], [7.652, 6.415, 19.143], [8.005, 2.359, 15.441], [4.302, 3.614, 21.189], [7.958, 3.943, 19.034], [7.131, 5.322, 14.249], [6.055, 10.28, 20.715], [0.802, 4.981, 22.661], [7.8, 10.235, 22.676], [7.805, 4.982, 22.662], [2.553, 5.029, 20.705], [9.315, 4.526, 16.831], [9.257, 7.134, 17.335], [4.231, 1.056, 15.788], [7.8, 2.177, 22.717], [10.43, 9.644, 16.705], [7.8, 7.422, 22.72], [4.579, 2.422, 11.569], [6.052, 6.277, 22.291], [8.742, 6.21, 15.594], [4.301, 2.175, 22.72], [0.803, 8.869, 21.202], [7.566, 9.966, 15.161], [8.008, 2.58, 17.536], [2.553, 2.5, 20.904], [9.553, 7.754, 20.91], [7.803, 8.868, 21.2], [9.551, 10.281, 20.72], [6.125, 5.349, 18.6], [6.052, 7.754, 20.908], [2.552, 10.281, 20.717], [9.552, 6.276, 22.291], [9.551, 1.034, 22.3], [2.552, 6.277, 22.291], [4.178, 9.171, 19.113], [9.367, 5.565, 18.687], [0.803, 2.177, 22.716], [9.407, 10.343, 18.507], [6.052, 1.03, 22.298], [0.217, 2.339, 15.144], [0.723, 7.838, 17.156], [7.563, 7.969, 15.312], [2.676, 8.37, 17.414], [0.964, 3.744, 18.955], [4.272, 3.775, 19.036], [7.791, 10.433, 16.991], [9.552, 2.502, 20.906], [4.307, 10.233, 22.673], [4.496, 2.709, 14.962], [4.304, 4.981, 22.662], [6.079, 3.593, 17.323], [2.206, 1.408, 16.632], [0.827, 9.196, 19.026], [7.426, 6.359, 12.649], [9.553, 5.029, 20.704], [6.051, 2.502, 20.905], [7.801, 3.616, 21.187], [2.553, 7.755, 20.909], [4.319, 6.402, 18.35], [0.995, 2.952, 17.047], [2.552, 1.032, 22.299], [3.093, 10.381, 14.544], [0.803, 7.421, 22.72], [9.271, 6.548, 13.396], [7.873, 9.134, 19.122], [0.337, 6.672, 13.778], [9.896, 1.738, 17.769], [9.296, 2.371, 12.985], [5.015, 2.752, 18.118], [4.246, 8.03, 17.919], [6.608, 6.078, 16.672], [5.783, 0.092, 14.979], [1.026, 0.212, 15.152], [2.396, 4.367, 16.816], [6.537, 7.606, 16.502], [2.515, 9.241, 18.814], [5.641, 8.585, 17.238], [0.56, 0.998, 10.349], [3.189, 10.172, 13.06], [5.283, 4.65, 15.282]]}, "structure_after_r2SCAN": {"cell_angstrom": [10.5, 10.5, 28.0], "elements": "O Si Si O Si Si O O O O O O O O Si Si O Si O O Si O Si O O O O O O O O O Si Si Si Si O Si O O O O O O O O O Si Si Si O O Si O Si Si Si O O Si O Si O O O O O O O O Si O O O O Hf O Hf Hf O O Hf O O Hf O O O O O O O O O Hf O O O O Hf Hf O Hf Hf Hf O O Hf O Hf O O Hf Hf Hf O Hf O Hf Hf O Hf O O O O O O O O O O O O Hf O O Hf O O Hf Hf O O O O Be O O Be Be O O Y O Be Be O O Be Y", "tags": "00111101010010011110101010000111100000111001111110000100010111100000100121211221211121122222111212121221122221222221121211111112212111122221121211111111111111111", "positions_angstrom": [[3.792, 8.636, 7.666], [7.759, 6.128, 5.933], [9.71, 1.006, 9.38], [6.522, 8.023, 12.448], [10.462, 8.735, 8.9], [1.548, 10.264, 10.807], [2.529, 9.743, 5.737], [4.256, 4.823, 9.818], [0.84, 8.974, 7.54], [9.69, 7.325, 9.031], [9.82, 1.981, 8.068], [0.315, 0.647, 6.048], [0.956, 8.885, 10.179], [5.934, 2.507, 5.642], [5.158, 8.145, 8.407], [5.434, 0.952, 11.64], [9.282, -0.436, 14.178], [3.143, 1.314, 9.036], [4.393, 5.55, 13.983], [5.305, 6.587, 8.025], [8.147, 1.966, 11.879], [7.894, 6.068, 7.544], [3.298, 5.965, 12.867], [7.062, 10.428, 5.597], [6.488, 3.178, 9.603], [6.581, 5.103, 5.485], [7.075, 1.338, 7.795], [5.059, 8.904, 5.359], [7.426, 7.683, 5.524], [5.202, 8.36, 10.014], [4.673, 9.984, 12.124], [6.054, 0.607, 10.195], [7.36, 4.301, 10.427], [0.003, 4.905, 6.072], [1.467, 10.311, 6.821], [2.9, 5.617, 5.866], [6.392, 8.9, 7.664], [5.436, 4.038, 5.95], [1.794, 6.4, 13.203], [3.94, 7.345, 12.092], [8.546, 1.456, 10.397], [0.161, 3.307, 5.918], [8.515, 2.015, 5.746], [6.668, 5.572, 11.13], [1.808, 10.113, 12.385], [7.922, 3.539, 11.733], [2.785, 2.743, 9.748], [9.281, 1.202, 14.411], [6.091, 1.7, 8.994], [7.073, 1.446, 6.176], [10.377, 5.223, 7.671], [4.625, 1.343, 8.374], [3.629, 8.592, 6.03], [8.678, 4.838, 9.645], [6.535, 8.962, 6.026], [9.963, 1.967, 6.448], [4.356, 5.309, 8.29], [3.111, 4.551, 11.971], [9.2, 5.596, 5.351], [3.686, 3.624, 10.796], [3.002, 0.148, 10.16], [5.156, 8.32, 11.642], [9.405, 9.975, 8.917], [1.372, 5.433, 5.398], [4.016, 4.548, 5.279], [2.956, 5.472, 7.491], [5.168, 4.098, 7.565], [2.117, 0.875, 7.895], [0.308, 6.01, 15.304], [3.246, 7.139, 5.458], [9.157, 5.873, 8.523], [6.8, 1.238, 12.488], [4.304, 6.563, 22.567], [0.91, 5.527, 18.436], [0.806, 9.377, 22.522], [6.167, 9.312, 18.391], [5.022, 0.449, 17.591], [0.806, 2.758, 21.032], [4.306, 8.009, 21.045], [7.584, 0.385, 18.722], [6.058, 4.172, 20.55], [2.614, 4.36, 18.458], [7.648, 5.597, 19.025], [8.029, 1.559, 15.332], [4.305, 2.757, 21.034], [7.969, 3.128, 18.89], [7.306, 4.634, 14.168], [6.058, 9.422, 20.56], [0.805, 4.123, 22.507], [7.803, 9.377, 22.521], [7.808, 4.124, 22.507], [2.556, 4.171, 20.551], [9.325, 3.736, 16.715], [9.236, 6.376, 17.225], [4.24, 0.363, 15.659], [7.803, 1.319, 22.563], [10.462, 8.827, 16.511], [7.803, 6.564, 22.566], [4.568, 2.357, 11.527], [6.055, 5.419, 22.137], [8.828, 5.381, 15.544], [4.304, 1.317, 22.565], [0.806, 8.011, 21.047], [7.544, 9.224, 14.923], [8.02, 1.783, 17.405], [2.556, 1.643, 20.75], [9.556, 6.896, 20.755], [7.805, 8.01, 21.046], [9.554, 9.423, 20.565], [6.115, 4.555, 18.454], [6.055, 6.896, 20.754], [2.555, 9.424, 20.563], [9.555, 5.418, 22.137], [9.554, 0.176, 22.146], [2.555, 5.419, 22.137], [4.189, 8.342, 18.956], [9.363, 4.777, 18.59], [0.805, 1.319, 22.562], [9.383, 9.505, 18.32], [6.055, 0.172, 22.144], [0.233, 1.532, 15.056], [0.747, 7.044, 17.064], [7.437, 7.177, 14.992], [2.69, 7.567, 17.258], [0.99, 2.897, 18.828], [4.281, 2.96, 18.874], [7.812, 9.494, 16.782], [9.554, 1.644, 20.752], [4.309, 9.375, 22.519], [4.45, 2.035, 14.808], [4.306, 4.123, 22.507], [6.094, 2.816, 17.15], [2.23, 0.591, 16.523], [0.83, 8.367, 18.869], [7.423, 6.168, 12.93], [9.556, 4.171, 20.55], [6.054, 1.644, 20.751], [7.804, 2.758, 21.033], [2.556, 6.897, 20.755], [4.311, 5.598, 18.203], [1.021, 2.112, 16.937], [2.555, 0.174, 22.145], [3.149, 9.651, 14.439], [0.805, 6.563, 22.566], [9.355, 6.152, 13.305], [7.854, 8.308, 18.968], [0.414, 6.174, 13.756], [9.889, 0.908, 17.636], [9.332, 1.834, 12.934], [5.041, 1.969, 17.954], [4.238, 7.218, 17.743], [6.621, 5.317, 16.542], [5.826, -0.519, 14.838], [1.057, -0.577, 14.978], [2.368, 3.563, 16.677], [6.474, 6.817, 16.254], [2.532, 8.447, 18.672], [5.6, 7.783, 17.023], [0.541, 0.956, 10.325], [3.212, 9.838, 12.954], [5.396, 3.941, 15.08]]}, "run_times": ["melt and quench of 2 cells with the learned potential PET-MAD, 64 runs (161 atoms): 2,073 to 7,025 s each on 4 vCPUs (AMD EPYC, Intel Xeon).", "r²SCAN relaxation, 128 runs (161 atoms): 112 to 794 s each on 16 vCPUs (AMD EPYC, Intel Xeon).", "HSE06 single point, 4 runs (161 atoms): 350 to 705 s each on 16 vCPUs (AMD EPYC, Intel Xeon)."]}